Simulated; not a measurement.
{"formula": "Pb(SCN)Cl", "space_group": "Pnma", "property": "relaxed structure and formation energy", "method": {"name": "r²SCAN", "program": "dft", "known_error": "On compounds other than oxides and halides in our tests, it missed measured formation enthalpies by 0.06 eV per atom and volumes by 1.6% on average. Its competing phases and elements may have used any of our builds. Put on one zero, their energies agreed within 0.13 meV per atom in nine of ten, but about one magnetic run in fifty ended in another state."}, "notes": ["A learned potential took the relaxation's first steps, and DFT finished it. No distortion of lower symmetry was looked for, except any that an order of spins or orbitals brings, so the crystal may be unstable against one.", "The values with spin–orbit coupling rest on a further run, with no atom moved. All the others leave it out. In our tests on four compounds of Pb, formation energies lay 0.12 eV per atom below measured enthalpies on average without the coupling, and 0.03 below with it.", "The hull is built from a list of measured and predicted phases of these elements, in the same method. Most of those were relaxed by a learned potential and then loosely by DFT, which in a few left the potential's cell as it was.", "Without spin–orbit coupling, which lowers free atoms of Tl, Pb, Bi and Po, the cohesive energy is too high.", "Our list of phases has no other structure of this formula, so none was compared.", "Without spin–orbit coupling, the gap in r²SCAN of a halide of Tl or Pb is typically about 10% too narrow.", "With spin–orbit coupling a gap in r²SCAN is usually too narrow, so it needn't be nearer the real one than the gap without."], "structure": {"cell": {"a": 10.133, "b": 4.225, "c": 9.853}, "sites": [["Pb", "4c", 0.1957, 0.25, 0.0728], ["C", "4c", 0.0193, 0.25, 0.6405], ["N", "4c", 0.1295, 0.25, 0.6032], ["S", "4c", 0.3659, 0.25, 0.8092], ["Cl", "4c", 0.4026, 0.25, 0.3978]], "relaxed_in": "r²SCAN", "before_relaxation": {"source": "a measured one from the Crystallography Open Database", "space_group": "Pnma", "cell": {"a": 10.166, "b": 4.255, "c": 9.589}, "sites": [["Pb", "4c", 0.1893, 0.25, 0.0805], ["C", "4c", 0.0173, 0.25, 0.64], ["N", "4c", 0.126, 0.25, 0.6039], ["S", "4c", 0.363, 0.25, 0.8087], ["Cl", "4c", 0.4028, 0.25, 0.3956]]}}, "values": {"formation_energy_eV_per_atom": -0.382, "energy_above_hull_meV_per_atom": 174, "cohesive_energy_eV_per_atom": 4.28, "band_gap_eV": 3.44, "gap_is_direct": true, "least_direct_gap_eV": 3.44, "density_g_per_cm3": 4.74, "volume_Å3_per_atom": 21.09, "magnetic_order": "none", "formation_energy_with_spin_orbit_eV_per_atom": -0.317, "band_gap_with_spin_orbit_eV": 2.83, "least_direct_gap_with_spin_orbit_eV": 2.87, "dimensions_of_bonding": 3, "is_polar": false, "nearest_neighbours_Å": {"C–N": 1.18, "C–S": 1.63, "Pb–N": 2.77, "Pb–Cl": 2.9}, "neighbours": {"Pb": "2 N at 2.77 Å, 3 Cl (2 at 2.90 and 1 at 2.98 Å) and 3 S (1 at 3.12 and 2 at 3.21 Å)", "C": "1 N at 1.18 Å and 1 S at 1.63 Å (N–C–S 180°)", "N": "1 C at 1.18 Å and 2 Pb at 2.77 Å", "S": "1 C at 1.63 Å and 3 Pb (1 at 3.12 and 2 at 3.21 Å)", "Cl": "3 Pb (2 at 2.90 and 1 at 2.98 Å)"}, "lowest_mixture_of_other_formulas": [{"formula": "PbCl2", "space_group": "Pnma", "share_of_atoms": 0.3, "formation_energy_eV_per_atom": -1.399, "structure_is_from": "the Materials Project"}, {"formula": "N2", "space_group": "Pa-3", "share_of_atoms": 0.2, "formation_energy_eV_per_atom": -0.016, "structure_is_from": "the Materials Project"}, {"formula": "PbS", "space_group": "Fm-3m", "share_of_atoms": 0.2, "formation_energy_eV_per_atom": -0.666, "structure_is_from": "the Materials Project"}, {"formula": "C", "share_of_atoms": 0.2}, {"formula": "S", "share_of_atoms": 0.1}], "energy_above_that_mixture_meV_per_atom": 174}, "measured": ["Measured at an unlisted temperature: a = 10.166 Å, b = 4.255 Å and c = 9.589 Å (Zeitschrift für Kristallographie - New Crystal Structures 220, 309, 2005; COD 8102908). The relaxed volume is 1.7% larger. In the measured cell, the relaxed fractional coordinates put every atom within 0.10 Å of its measured place.", "Measured: volume 20.74 Å³/atom (293 K, diffraction)."], "notes_on_the_results": {"notes": ["Through its 2 N, 3 S and 3 Cl, Pb shares faces with 2 Pb, edges with 2 Pb, and corners with 4 Pb. That count leaves out C.", "The formation energy is relative to fcc Pb, graphite, N₂ molecules, orthorhombic S₈ and Cl₂ molecules.", "The relaxed crystal is itself among the listed phases, one from the Materials Project, and the Materials Project or the COD lists a sample in its space group.", "No moments survive from a start with parallel spins.", "The band gap is direct, at Γ."]}, "run_times": {"relaxation_and_ground_state": ["r²SCAN single point, 2 runs (20 atoms): 9 s (16 k-points) and 20 s (24 k-points, spin-polarised) on 4 vCPUs (AMD EPYC).", "r²SCAN relaxation, 2 runs (20 atoms): 13 s (24 k-points, 9 steps) and 14 s (90 k-points, 2 steps) on 16 vCPUs (AMD EPYC).", "r²SCAN single point with band energies (20 atoms, 24 k-points, bands at 62 k-points): 15 s on 16 vCPUs (AMD EPYC).", "r²SCAN single point with band energies (20 atoms, 24 k-points, bands at 4 k-points): 12 s on 4 vCPUs (AMD EPYC).", "r²SCAN+SOC single point with band energies, 2 runs (20 atoms, 16 k-points): 18 s (bands at 13 k-points) and 18 s (with a search for the band edges over many further k-points) on 16 vCPUs (AMD EPYC).", "Together these used 24 vCPU-minutes."]}}